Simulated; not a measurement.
{"formula": "FePtTe4", "space_group": "P2/m", "property": "band gap", "method": {"name": "HSE06, without phonons or spin–orbit coupling", "program": "dft", "known_error": "In our tests HSE06 left no gap in two magnets that are measured to have one of about 1 eV or more."}, "notes": ["The calculation keeps the crystal's symmetry, so it could miss a gap that needs orbitals or charges to order, or atoms to pair.", "The remaining notes are on the crystal's structure and ground state.", "r²SCAN+rVV10 can give a metal moments that are too large, or that the real one lacks, and can choose the wrong order."], "caution": "The crystal's structure or ground state is in some doubt; see the notes after the results.", "values": {"band_gap_eV": 0.0}, "structure": {"cell": {"a": 5.472, "b": 3.951, "c": 6.856, "beta": 89.61}, "sites": [["Fe", "1a", 0, 0, 0], ["Pt", "1f", 0, 0.5, 0.5], ["Te", "2m", 0.2534, 0, 0.3273], ["Te", "2n", 0.2472, 0.5, 0.8395]], "relaxed_in": "r²SCAN+rVV10", "starting_structure": "a calculated one from the Alexandria database"}, "ground_state": {"method": "r²SCAN+rVV10", "program": "dft", "energy_above_hull_meV_per_atom": 47, "band_gap_eV": 0.0, "band_gap_with_spin_orbit_eV": 0.0, "magnetic_order": "antiferromagnetic", "kind_of_order_is_decided_in_this_method": false}, "notes_on_the_results": {"notes": ["The remaining notes are on the crystal's structure and ground state.", "The magnetic order is undecided, since the lowest states are too close to rank with confidence."]}, "run_times": {"this_property": ["HSE06 single point with band energies, 2 runs (12 atoms, 48 k-points, bands at 13 k-points, spin-polarised): 1.9 to 3.4 min each on 16 vCPUs (AMD EPYC).", "PBEsol+U single point, 6 runs (12 atoms, 9 k-points, spin-polarised): 8 to 13 s each on 4 vCPUs (AMD EPYC), summing to 61 s.", "PBEsol+U search for the lowest filling of the orbitals (12 atoms, 9 k-points, spin-polarised, light settings): 59 s on 4 vCPUs (AMD EPYC).", "Together these used 93 vCPU-minutes."]}}